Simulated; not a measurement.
{"formula": "Y3Rh4In", "space_group": "P4/mmm", "property": "relaxed structure and formation energy", "method": {"name": "r²SCAN", "program": "dft", "known_error": "On alloys and other crystals with few anions or none in our tests, it missed measured formation enthalpies by 0.05 eV per atom and volumes by 1.5% on average. Its competing phases and elements may have used any of our builds. Put on one zero, their energies agreed within 0.13 meV per atom in nine of ten, but about one magnetic run in fifty ended in another state."}, "notes": ["A learned potential took the relaxation's first steps, and DFT finished it. No distortion of lower symmetry was looked for, except any that an order of spins or orbitals brings, so the crystal may be unstable against one.", "The hull is built from a list of measured and predicted phases of these elements, in the same method. Most of those were relaxed by a learned potential and then loosely by DFT, which in a few left the potential's cell as it was.", "In our tests the cohesive energies of 22 transition metals missed by 0.4 eV per atom on average, and a compound carries its elements' errors in proportion.", "The states at the Fermi level are averaged over about 0.1 eV.", "A label such as Y1 counts that element's sites, in the structure's order.", "The formation energy is relative to hcp Y (ferromagnetic in r²SCAN, unlike the real metal; the moments lower that metal by about 40 meV per Y atom), fcc Rh and tetragonal In."], "structure": {"cell": {"a": 4.73, "c": 6.766}, "sites": [["Y", "1a", 0, 0, 0], ["Y", "1b", 0, 0, 0.5], ["Y", "1c", 0.5, 0.5, 0], ["Rh", "4i", 0, 0.5, 0.2535], ["In", "1d", 0.5, 0.5, 0.5]], "relaxed_in": "r²SCAN", "before_relaxation": {"source": "a calculated one from the Alexandria database", "space_group": "P4/mmm", "cell": {"a": 4.749, "c": 6.857}, "sites": [["Y", "1a", 0, 0, 0], ["Y", "1b", 0, 0, 0.5], ["Y", "1c", 0.5, 0.5, 0], ["Rh", "4i", 0, 0.5, 0.2523], ["In", "1d", 0.5, 0.5, 0.5]]}}, "values": {"formation_energy_eV_per_atom": -0.819, "energy_above_hull_meV_per_atom": 23, "cohesive_energy_eV_per_atom": 5.38, "band_gap_eV": 0.0, "states_at_fermi_level_per_eV_per_atom": 0.41, "unenhanced_sommerfeld_coefficient_mJ_per_K2_per_mol_of_atoms": 0.97, "density_g_per_cm3": 8.7, "volume_Å3_per_atom": 18.92, "magnetic_order": "none", "dimensions_of_bonding": 3, "is_polar": false, "nearest_neighbours_Å": {"Rh–In": 2.89, "Y–Rh": 2.89}, "neighbours": {"Y1": "8 Rh at 2.92 Å and 6 Y (4 at 3.34 and 2 at 3.38 Å)", "Y2": "8 Rh at 2.89 Å, 4 In at 3.34 Å and 2 Y at 3.38 Å", "Y3": "8 Rh at 2.92 Å, 4 Y at 3.34 Å and 2 In at 3.38 Å", "Rh": "6 Y (2 at 2.89 and 4 at 2.92 Å), 2 In at 2.89 Å and 6 Rh (5 at 3.34 and 1 at 3.43 Å)", "In": "8 Rh at 2.89 Å and 6 Y (4 at 3.34 and 2 at 3.38 Å)"}, "lowest_mixture_of_other_formulas": [{"formula": "YRh", "space_group": "Pm-3m", "share_of_atoms": 0.5, "formation_energy_eV_per_atom": -0.874, "structure_is_from": "the Materials Project"}, {"formula": "YRh2In", "space_group": "Fm-3m", "share_of_atoms": 0.5, "formation_energy_eV_per_atom": -0.81, "structure_is_from": "the Materials Project"}], "energy_above_that_mixture_meV_per_atom": 23}, "notes_on_the_results": {"notes": ["Another structure of this formula, one built by analogy with a form of Y₃MgRh₄, in space group R-3m, lies 6 meV per atom below the crystal. That structure has a formation energy of −0.825 eV per atom and 19.0 Å³ per atom, and is listed with 8 atoms in its primitive cell. On its own mesh of k-points, that structure's gap is zero in r²SCAN.", "The relaxed crystal is itself among the listed phases, one from Alexandria.", "No lower state came from starting with parallel spins."]}, "run_times": {"relaxation_and_ground_state": ["The learned potential PET-MAD, first guess at the structure, which DFT may not use (8 atoms): 9 s on 4 vCPUs (AMD EPYC).", "r²SCAN single point, 5 runs (8 atoms): from 17 s (216 k-points, light settings) to 32 s (576 k-points) on 4 vCPUs (Intel Xeon), summing to 2.1 min.", "r²SCAN relaxation (8 atoms, 256 k-points, 4 steps): 31 s on 4 vCPUs (Intel Xeon).", "r²SCAN relaxation (8 atoms, 576 k-points, 4 steps): 12 s on 16 vCPUs (Intel Xeon).", "r²SCAN single point with band energies (8 atoms, 294 k-points, bands at 157 k-points): 40 s on 4 vCPUs (Intel Xeon).", "Together these used 17 vCPU-minutes."]}}